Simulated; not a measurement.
{"formula": "La2Mn3CuGe4", "space_group": "P-4m2", "property": "electric field gradients and quadrupole couplings", "method": {"name": "r²SCAN", "program": "dft", "known_error": "In our tests on 74 crystals, none a known magnet or with a U, 83 quadrupole couplings lay typically 10% from the measured ones, but small ones can be far off, and in four salts with nearly degenerate d orbitals Fe's Mössbauer splittings were mostly 1.6 to 3 times too large."}, "notes": ["The gradients are for atoms at rest. Vzz is the tensor's principal value of largest size. A coupling is the size of eQVzz/h, for the isotope's tabulated quadrupole moment Q (Stone, IAEA, INDC(NDS)-0833, 2021). A site's number counts its element's sites in the structure's order.", "The remaining notes are on the crystal's structure and ground state.", "r²SCAN can give a metal moments that are too large, or that the real one lacks, and can choose the wrong order."], "caution": "Some of these results are doubtful; see the notes after them.", "structure": {"cell": {"a": 4.229, "c": 10.821}, "sites": [["La", "2g", 0, 0.5, 0.2557], ["Mn", "1a", 0, 0, 0], ["Mn", "1b", 0.5, 0.5, 0], ["Mn", "1c", 0.5, 0.5, 0.5], ["Cu", "1d", 0, 0, 0.5], ["Ge", "2g", 0, 0.5, 0.6233], ["Ge", "2g", 0, 0.5, 0.8665]], "relaxed_in": "r²SCAN", "starting_structure": "a calculated one from the Materials Project"}, "values": {"sites": {"La": {"Vzz_1e21_V_per_m2": 1.12, "asymmetry": 0.47, "isotope": "139La", "quadrupole_coupling_size_MHz": 5.58, "highest_NQR_line_MHz": 1.17}, "Mn1": {"Vzz_1e21_V_per_m2": 0.48, "asymmetry": 0.86, "isotope": "55Mn", "quadrupole_coupling_size_MHz": 3.8, "highest_NQR_line_MHz": 1.03}, "Mn2": {"Vzz_1e21_V_per_m2": 0.48, "asymmetry": 0.78, "isotope": "55Mn", "quadrupole_coupling_size_MHz": 3.85, "highest_NQR_line_MHz": 1.05}, "Mn3": {"Vzz_1e21_V_per_m2": -1.38, "asymmetry": 0.02, "isotope": "55Mn", "quadrupole_coupling_size_MHz": 11.0, "highest_NQR_line_MHz": 3.31}, "Cu": {"Vzz_1e21_V_per_m2": 0.16, "asymmetry": 0.81, "Vzz_axis": "along c", "isotope": "63Cu", "quadrupole_coupling_size_MHz": 0.875, "highest_NQR_line_MHz": 0.483}, "Ge1": {"Vzz_1e21_V_per_m2": 10.6, "asymmetry": 0.67, "isotope": "73Ge", "quadrupole_coupling_size_MHz": 50.3, "highest_NQR_line_MHz": 8.08}, "Ge2": {"Vzz_1e21_V_per_m2": 10.6, "asymmetry": 0.09, "isotope": "73Ge", "quadrupole_coupling_size_MHz": 50.0, "highest_NQR_line_MHz": 8.33}}}, "ground_state": {"method": "r²SCAN", "program": "dft", "energy_above_hull_meV_per_atom": 15, "magnetic_order": "antiferromagnetic", "kind_of_order_is_decided_in_this_method": false}, "notes_on_the_results": {"notes": ["At Cu, a coarser mesh of k-points changes the gradient by 15%.", "By Löwdin's projections, Cu's d orbitals hold 9.71 electrons, and dxy + dx²−y² − (dxz + dyz)/2 − dz² is 0.00, with z along the axis of Vzz. These counts move charge from anions to cations, so they compare only between sites with like neighbours, and to about 0.03 electron. A positive imbalance makes Vzz more positive, but uneven p orbitals, which aren't counted, often outweigh it.", "At La, Mn1, Mn2, Mn3, Ge1 and Ge2, a coarser mesh of k-points may change the gradient by up to a quarter, or by 0.04 × 10²¹ V/m² where it is small.", "The gradients are those of the magnetic state, whose order, uneven filling of the orbitals or slight distortion can give a site a gradient or an asymmetry that the structure's symmetry forbids. Where it makes a site's atoms differ, the largest is given. Vzz runs from −0.96 to +1.12 at La, from +10.1 to +10.6 at Ge1 and from +10.2 to +10.6 at Ge2. An NQR line leaves out the hyperfine field of that order, which would split it.", "Where the asymmetry is near 1, Vzz's sign and axis say little.", "The remaining notes are on the crystal's structure and ground state.", "The magnetic order is undecided, since the lowest states are too close to rank with confidence.", "In its magnetic order, a distortion shifts atoms by up to 0.04 Å, which is averaged out in the structure that is given."]}, "run_times": {"this_property": ["r²SCAN single point with electric field gradients, 2 runs (20 atoms, spin-polarised): 2.8 min (252 k-points) and 4.6 min (484 k-points) on 16 vCPUs (AMD EPYC).", "r²SCAN single point (20 atoms, 288 k-points, spin-polarised): 4.6 min on 16 vCPUs (AMD EPYC).", "Together these used 3.2 vCPU-hours."]}}